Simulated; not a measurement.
{"formula": "MgZrPtGa", "space_group": "F-43m", "property": "orbital make-up of the electronic states", "method": {"name": "r²SCAN, with Löwdin's projections of the states", "program": "our DFT code", "known_error": "In our tests on 61 crystals, our DFT code and VASP agreed within 0.05 eV on a centre and 1 point on a share nine times in ten, but another choice of orbitals often changes a share by 10 to 60% of itself, and typically moves a centre by 0.1 eV, or by 0.3 for an early metal's d and 0.7 for a metal's p."}, "notes": ["Our DFT code projects the states on free atoms' orbitals, made orthogonal by Löwdin's method, and our own script averages over energy, so counts and shares are approximate.", "A shell's centre is the mean energy of the middle 80% of its filled states, over all its element's atoms, and its marks are the means around their 10% and 90% points. Its count includes its share of the bonds, so a formally empty shell has one too.", "Energies are from the Fermi level, and states are counted down to −12 eV, or −17 for Zr 4d, Ga 4s and Ga 4p. A shell may have gaps between its marks, so its centre is a mean and needn't be a level. Weight in a distant band can pull a mark far out, and the centre too.", "Densities of states are of both spins, and are converged to about 5%, except beside narrow peaks and in dips. Those at the Fermi level are averaged over about 0.1 eV, so beside a steep edge they take in its tail.", "The rest of the states lies in shells that aren't named, such as most elements' outer s, or in no orbital, as between the atoms. Most metals' empty p shells aren't projected on, so their neighbours' counts and shares take in part of that weight.", "These states are calculated without spin–orbit coupling, which would split Pt 5d."], "values": {"filled_shells": {"Zr 4d": {"electrons_per_atom": 3.3, "centre_eV": -2.94, "lower_mark_eV": -5.9, "upper_mark_eV": -0.8}, "Pt 5d": {"electrons_per_atom": 9.0, "centre_eV": -3.95, "lower_mark_eV": -5.0, "upper_mark_eV": -2.4}, "Ga 4s": {"electrons_per_atom": 1.4, "centre_eV": -7.03, "lower_mark_eV": -8.7, "upper_mark_eV": -2.4}, "Ga 4p": {"electrons_per_atom": 2.7, "centre_eV": -3.31, "lower_mark_eV": -5.9, "upper_mark_eV": -0.9}}, "states_at_the_fermi_level_per_eV_per_atom": 0.37, "mean_states_per_eV_per_atom_in_ranges_from_the_fermi_level": {"−1.5 to 0 eV": 0.37, "−0.3 to 0 eV": 0.29, "0 to 0.3 eV": 0.39, "0 to 1.5 eV": 0.74}, "shares_at_the_fermi_level_percent": {"Zr 4d": 38, "Ga 4p": 23, "Pt 5d": 19, "Ga 4s": 3, "the rest": 17}, "states_at_the_fermi_level_per_eV_per_atom_of_its_element": {"Zr 4d": 0.56, "Pt 5d": 0.28, "Ga 4s": 0.05, "Ga 4p": 0.33}}, "structure": {"cell": {"a": 6.553}, "sites": [["Mg", "4a", 0, 0, 0], ["Zr", "4b", 0.5, 0.5, 0.5], ["Pt", "4c", 0.25, 0.25, 0.25], ["Ga", "4d", 0.75, 0.75, 0.75]], "relaxed_in": "r²SCAN", "starting_structure": "a calculated one from the Alexandria database"}, "ground_state": {"method": "r²SCAN", "program": "our DFT code", "energy_above_hull_meV_per_atom": 117, "magnetic_order": "none"}, "notes_on_the_results": {"notes": ["Within 1.5 eV of the Fermi level the density of states, per eV and atom and averaged over about 0.1 eV, is highest (1.64) at +1.10 eV. It stays above half of that from +0.83 to +1.33 eV. Within 1.5 eV of the Fermi level it is lowest (0.19) at −0.60 eV."]}, "run_times": {"this_property": ["Our DFT code, r²SCAN single point with density of states (4 atoms, 9×9×9 k-mesh, 17×17×17 k-mesh for the density of states): 32 s on 4 vCPUs (Intel Xeon)."]}}